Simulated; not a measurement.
{"formula": "K3NdDy2Se6", "space_group": "C2/m", "property": "effective masses", "method": {"name": "r²SCAN+rVV10 without spin–orbit coupling or phonons, as the bare bands' conductivity masses, averaged over each edge's carriers at 300 K", "program": "Our DFT code and BoltzTraP2 26.3.1", "known_error": "We have no test with 4f electrons in the core, and in our tests against HSE06 with spin–orbit coupling, r²SCAN's mean masses were 8% off for the electrons of 12 semiconductors and 13% off for the holes of nine, which were mostly too light."}, "notes": ["A carrier's mass is the harmonic mean over directions.", "The distance to the next band is the least at one k-point, among the states within 0.1 eV of the edge.", "Real 4f levels, which are left out, can lie within the gap, and then take the place of a band edge.", "Coordinates of k are in the reciprocal axes of the conventional cell.", "The remaining notes are on the crystal's structure and ground state.", "Nd and Dy are calculated as trivalent, with their 4f electrons held in the core, so those moments and levels are left out. Their PAW files are pslibrary's, regenerated with an added f projector that was set by agreement with VASP.", "The gap in r²SCAN+rVV10 is usually too narrow, but the 4f levels that are left out, above all Pr's and Tb's, can really lie inside a wide gap, and make the real one narrower still."], "values": {"electron_mass_mₑ": 0.53, "electron_masses_by_direction_mₑ": {"along a": 0.46, "along b": 0.46, "normal to the ab plane": 0.72}, "electron_density_of_states_mass_mₑ": 1.4, "effective_density_of_conduction_states_at_300_K_per_cm3": 4e+19, "conduction_bottom_at": "zone-boundary point k = (0, 1, 0)", "distance_to_the_next_conduction_band_eV": 0.37, "hole_mass_mₑ": 0.71, "hole_masses_by_direction_mₑ": {"along a": 0.51, "along b": 0.51, "normal to the ab plane": 2.9}, "hole_density_of_states_mass_mₑ": 1.3, "effective_density_of_valence_states_at_300_K_per_cm3": 3.8e+19, "valence_top_at": "Γ", "distance_to_the_next_valence_band_eV": 0.0}, "structure": {"cell": {"a": 7.3, "b": 12.648, "c": 7.942, "beta": 107.86}, "sites": [["K", "2a", 0, 0, 0], ["K", "4g", 0, 0.3352, 0], ["Nd", "2d", 0, 0.5, 0.5], ["Dy", "4h", 0, 0.1669, 0.5], ["Se", "4i", 0.228, 0, 0.7093], ["Se", "8j", 0.2409, 0.3292, 0.7099]], "relaxed_in": "r²SCAN+rVV10", "starting_structure": "a calculated one from the Alexandria database"}, "ground_state": {"method": "r²SCAN+rVV10", "program": "our DFT code", "energy_above_hull_meV_per_atom": 3, "magnetic_order_without_4f_moments": "none"}, "notes_on_the_results": {"notes": ["Two bands meet at the valence top, to within 5 meV."]}, "run_times": {"this_property": ["Our DFT code, r²SCAN+rVV10 single point with band energies, 6 runs (12 atoms, 30 k-points): from 17 s (bands at 53 k-points) to 35 s (bands at 211 k-points) on 16 vCPUs (Intel Xeon), summing to 2.5 min.", "BoltzTraP2, band interpolation and Boltzmann transport (12 atoms, 6 bands, 772 irreducible k-points): 26 s on 4 vCPUs (AMD EPYC).", "Together these used 42 vCPU-minutes."]}}